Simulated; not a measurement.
{"formula": "SiC", "space_group": "P6_3mc", "property": "point defect", "of": {"defect": "interstitial W"}, "method": {"name": "HSE06 supercell at one k-point, with the atoms relaxed from where r²SCAN left them after a search in PBEsol, and corrected for its size, with r²SCAN's changes of energy in a larger supercell of 184 atoms", "program": "VASP 6.6.1, with our DFT code for the band gap and the permittivities, and pydefect 0.10.1 for the correction", "known_error": "Twelve levels of V to Ni in five semiconductors, none an oxide or halide, lay 0.2 eV too near the valence band on average and up to 0.75; those tests had no larger supercell, no relaxation in the hybrid and no 4d or 5d guest. This method failed a later check on impurities of many sorts, though it would have passed without the cases in Ge. It missed 11 of 52 measured levels, and we allowed at most a fifth. With each missed one put at a band edge, it was off by 17% of the gap on average, and a guess of mid-gap by 24%. That leaves out 54 more, which it hadn't settled or hadn't been run for. Of the 33 in hosts other than Ge it missed 2, and was off by 9%, against that guess's 24%."}, "notes": ["Charges from +6 to −2 were calculated, in a supercell of 96 atoms whose images lie 10.1 Å apart. There, at one mean-value k-point, away from Γ, VASP relaxed 45 defect structures with PBEsol, and then, with r²SCAN, the best at each charge that the defect held. A relaxation stops, often at its first step in the second functional, once it is predicted to gain under 4 meV more in the first or 8 meV in the second, and that gain is counted. One that runs out of steps may have up to 50 meV left. The size correction (after Kumagai and Oba) uses a static permittivity of 9.8 to 10.4 by axis.", "VASP then relaxed the perfect cell and nine of the defect's structures in HSE06, on the same lattice. The perfect cell's atoms hardly moved. The valence-band top is the perfect cell's highest level, moved by r²SCAN's step from its k-point to the true top, and the gap of 3.1 eV is HSE06's by our DFT code.", "Each charge's spin was chosen at a k-point that splits degenerate levels, and in PBEsol unless another came close there, so a higher one may be the true one. Only its likeliest places were calculated, so a lower one may have been missed. Only the nearest neighbours are listed, so longer bonds may be left out.", "Spin–orbit coupling is left out, though it is strong in the 5d shell of W, so any level or spin that involves that shell is less sure.", "The remaining notes are on the crystal's structure and ground state.", "A crystal with this formula and space group has been made, but this one began from another, predicted structure, and needn't have the same arrangement of atoms.", "The gap in r²SCAN is typically 20 to 30% too narrow, by our tests."], "caution": "Some of these results are doubtful; see the notes after them.", "structure": {"cell": {"a": 3.078, "c": 10.076}, "sites": [["Si", "2a", 0, 0, 0], ["Si", "2b", "1/3", "2/3", 0.2501], ["C", "2a", 0, 0, 0.1874], ["C", "2b", "1/3", "2/3", 0.4381]], "relaxed_in": "r²SCAN", "starting_structure": "a calculated one from the Alexandria database"}, "values": {"host_band_gap_eV": 3.14, "stable_charges": [4, 3, 2, 1, 0], "transition_levels": [{"charges": "+4/+3", "above_valence_band_eV": 0.15, "below_conduction_band_eV": 2.99}, {"charges": "+3/+2", "above_valence_band_eV": 0.59, "below_conduction_band_eV": 2.56}, {"charges": "+2/+1", "above_valence_band_eV": 1.21, "below_conduction_band_eV": 1.93}, {"charges": "+1/0", "above_valence_band_eV": 1.93, "below_conduction_band_eV": 1.22}], "capture_of_a_carrier": {"charge_before": 0, "captures": "hole", "zero_phonon_line_eV": 1.93, "relaxation_energy_eV": 0.41, "mean_phonon_energy_meV": 77, "huang_rhys_factor": 5.3, "classical_barrier_to_nonradiative_capture_eV": 1.39, "emission_peak_if_radiative_eV": 1.51, "emission_width_at_300_K_eV": 0.44}}, "ground_state": {"method": "r²SCAN", "program": "our DFT code", "energy_above_hull_meV_per_atom": 0, "magnetic_order": "none"}, "notes_on_the_results": {"notes": ["With r²SCAN, VASP also relaxed the states that are stable or nearly so in a larger supercell, of 184 atoms whose images lie 13.0 Å apart, and corrected them likewise. That changed their energies by −0.14 eV at +4, −0.08 eV at +3, −0.07 eV at +2, −0.04 eV at +1, −0.04 eV at 0, −0.01 eV at −1 and −0.08 eV at −2. HSE06 wasn't run in that cell, and its energies at those charges are given the same changes.", "As the Fermi level rises through the gap, the defect's charge goes from +4 to +3, then +2, then +1, then 0. (+4/+3) lies 0.15 eV above the valence-band top and 2.99 eV below the conduction-band bottom. (+3/+2) lies 0.59 eV above the valence-band top and 2.56 eV below the conduction-band bottom. (+2/+1) lies 1.21 eV above the valence-band top and 1.93 eV below the conduction-band bottom. (+1/0) lies 1.93 eV above the valence-band top and 1.22 eV below the conduction-band bottom. No negative state was found to be stable in the gap (though the crossing (0/−1) lies only 0.20 eV inside the conduction band).", "Counting from the valence-band top, the study from r²SCAN's energies, in the same gap, has (+4/+3) at 0.23 eV; (+3/+2) at 0.71 eV; (+2/+1) at 1.37 eV; (+1/0) at 2.04 eV.", "At a charge of +4, it has 3 C at 1.86 to 2.17 Å and 1 Si at 2.26 Å. At a charge of +3, with one unpaired electron and 67% of the atoms' spin on one W, it has 5 C at 1.98 to 2.31 Å and 3 Si at 2.25 to 2.33 Å. At a charge of +2, it has 6 C at 2.09 to 2.39 Å and 4 Si at 2.24 to 2.49 Å. At a charge of +1, with one unpaired electron and 78% of the atoms' spin on one W, it has 6 C at 2.19 to 2.30 Å and 6 Si at 2.21 to 2.56 Å. At a charge of 0, it has 6 C at 2.20 to 2.31 Å and 6 Si at 2.23 to 2.46 Å.", "The defect's own relaxation in HSE06 gained 0.02 eV at +6, 0.03 eV at +5, 0.01 eV at +4, 0.01 eV at +3, 0.01 eV at +2, 0.01 eV at +1, 0.01 eV at 0, 0.01 eV at −1 and 0.01 eV at −2.", "At a charge of 0 the defect can capture a hole from the valence-band top, which frees 1.93 eV. The atoms then move, by 1.3 amu^½ Å in mass-weighted distance, and give 0.41 eV to phonons, so the emission peaks at 1.51 eV. Of that relaxation, 0.08 eV is the correction for the cell's size, mostly for the ions' polarisation beyond it. The motion and its forces are only those within the cell. By the forces that set off that motion, the phonons' mean energy is 77 meV, and so the Huang–Rhys factor is 5.3. That makes the band 0.42 eV wide at half its height in the cold, and 0.44 eV at 300 K. The two states' parabolas cross 1.4 eV up, which is the classical barrier to capture without light. Any error in HSE06's gap passes into these energies. Stiff modes rule the phonons' mean energy, so the Huang–Rhys factor is a lower bound. This isn't the light of a transition within W's own d or f shells, which wasn't calculated. In our one test, HSE06 put the emission of C in GaN 0.6 eV too low.", "Where W has a partly filled d or f shell, its levels are less sure, since its starting structures and spins come from semilocal functionals, and a hybrid too can misplace such a shell. That near the valence-band top, and at so high a charge, (+4/+3) may not lie in the gap at all, given the error of the correction for the cell's size.", "In r²SCAN another spin lay about as low at a charge of +2. The hybrid may not have been run with that spin, so such a charge may be more stable than it seems here.", "HSE06 often makes so wide a gap too narrow, by a few tenths of an eV or, in the widest, by over 2 eV, so levels may lie further from one edge or both than is given, and one just inside the true gap may be missed.", "The functionals r²SCAN, HSE06 and DD-RSH-CAM agree that this defect can turn positive (a donor level), and that it is stable at a charge of +4, +3, +2, +1 and 0. A level counts here however deep it is, and needn't dope the crystal. Of the levels that can be compared, (+2/+1) differs most: r²SCAN, HSE06 and DD-RSH-CAM put it 44%, 39% and 39% of the way up their gaps, and differ by 5% of the gap. These results aren't independent: each hybrid starts from r²SCAN's structures and spins and tries no other charge, and r²SCAN takes HSE06's band edges.", "Across a series of dopants between the atoms in this crystal, r²SCAN, HSE06 and DD-RSH-CAM mostly agree on the trend of the levels that all three give as values. Among 19 dopants, 210 pairs of those levels have the same charges and lie at least 5% of the gap apart in some functional, and all three put 181 of these pairs in the same order. That leaves out any level that one of them doesn't settle, on which they may agree less. On whether a dopant can turn positive, negative, both or neither anywhere in the gap, they agree for 19 of the 19 whose stable charges all three give."]}, "run_times": {"this_property": ["Our DFT code, r²SCAN single point (8 atoms, 192 k-points): 10 s on 4 vCPUs (Intel Xeon).", "Our DFT code, HSE06 single point with band energies (8 atoms, 192 k-points, bands at 2 k-points): 10 s on 16 vCPUs (Intel Xeon).", "Our DFT code, r²SCAN single point with band energies (8 atoms, 300 k-points, bands at 4 k-points): 7 s on 4 vCPUs (Intel Xeon).", "Our DFT code, r²SCAN DFPT Γ-point phonons, permittivity and Born charges with their ground state (8 atoms, 192 k-points, further k-points of its own for the field's response): 13 s on 16 vCPUs (Intel Xeon).", "pydefect, finite-size charge corrections, 64 runs: 2 to 3 s each on 4 vCPUs, summing to 2.7 min.", "Its runs, timed or not, include those on the perfect crystal, and the semilocal search for the defect's structures."]}}